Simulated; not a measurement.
{"film": "Ir", "face": "Ir(211)", "precursor": "Ir(EtCp)(chd)", "co_reactants": ["CH3OH"], "abbreviations": {"EtCpH": "1-ethylcyclopentadiene, C7H10", "EtCp": "ethylcyclopentadienyl, C7H9", "chd": "1,3-cyclohexadiene, C6H8", "C6H6": "benzene, C6H6"}, "about": "A calculated cycle of thermal atomic layer deposition (ALD), in growth on one face of the film itself, so it says nothing of nucleation on another material. Its values are calculated, and use a measurement only where they say so. The precursor and the process may never have been tried, and volatility wasn't calculated. * marks an adsorbed species, (g) a gas and (s) a solid. Formulas show which atoms are joined, and no multiple bonds.", "caveat": "In rev-vdW-DF2's tests of this slab with Cl, CO and an adatom, a finer k-mesh than the energies' moved an energy of adsorption by up to 0.008 eV (0.4%), a wider cell (where the site was the same) by 0.009 eV (0.5%), and more held layers by 0.02 eV (1.2%), where the percentages are of those energies' mean size.", "series": ["Thermal ALD on Ir(211) with CH3OH, in which the metal's precursor changes", "Thermal ALD on Ir(211) from Ir(EtCp)(chd), in which the co-reactant changes", "Thermal ALD from Ir(EtCp)(chd) and CH3OH, in which the film or its face changes"], "conditions": "Ir(EtCp)(chd) at 10 Pa for 2 s, then CH3OH at 100 Pa for 10 s, each followed by 5 s in vacuum.", "method": {"slab": "The slab was cut from the crystal at rev-vdW-DF2's lattice (a = 3.859 Å), and is 8.5 Å thick, with its lowest 50% of atoms held. It has (111) terraces three atoms wide, between (100) steps.", "dft": "Plane-wave PAW DFT in our DFT code. Each adsorbed fragment and each step was calculated alone on a slab about 11 to 14 Å wide. Learned potentials proposed poses and paths, and rev-vdW-DF2 gave the structures and the adsorbates' harmonic vibrations. r²SCAN+rVV10, optB88-vdW and RPBE are single points on those. optB88-vdW is close kin to rev-vdW-DF2, so their agreement shows little. RPBE has no dispersion, and can leave a molecule unbound on those structures, which acts as a false barrier to its landing, so its kinetics means little for bulky precursors.", "network": "The steps were listed by rule: the loss of each ligand, the scissions of small fragments, chosen transfers of H and of ligands, and the ways to volatile products. A step outside that list may be faster. A metal complex or silane that any of our cycles doses is taken only in the pose in which it lands, even where a step makes it on the face. Some have a form that is lower by 0.2 to about 2 eV, so such a step can be far too slow. A larger ligand breaks down only by the one or two routes that a rough search with the learned potential PET-MAD found easiest, and takes H in one order. That choice matters: for one Ru precursor, adding other cycles' carbon fragments cut the growth 7 to 600 times, and the precursor's own deposition thousands of times.", "rates": "Harmonic transition-state theory, on the adsorbates' own modes less a saddle's lowest, with those under 50 cm⁻¹ raised to that, and ideal gases with their full entropy. There's no tunnelling, and equivalent paths count once. Diffusion and a molecule's landing in its adsorbed state are assumed to have no barrier. An atom joins or leaves a solid, with no barrier, as a bare adatom. On a flat face a lone one usually lies well above the solid, so the last ligand may leave more easily at a real step or island. A metal atom can also do so with one of the face's O, as at a kink, and in a further run with one halogen. Either can give etching, which may or may not be real. Where DFT's layers of a compound film's own elements, or of Al or Zn, gather into islands, atoms also pass straight between those and the solids, which can speed etching as well as growth, though a step's values are a lone adatom's. Other atoms first have to leave theirs.", "simulation": "Our own mean-field rate equations, with 15 sites a nm² and nothing fitted to measurements, ran from the clean face for up to 100 cycles. Residues can go on building up for thousands, so even a growth that isn't marked as still changing may later fall, or stop. By-products never return, one with a metal, Si or B but no C or H leaves no faster than its vapour pressure in that functional allows (where it isn't also a reactant, and the calculated solids and 100 Pa of O2 can make it up; RPBE's is often many powers of ten above the others', and can give false etching), and the face keeps its structure. In a cycle, residues stay on top and block the face, and a solid that their chemical potentials favour is only noted. The precursor was also run by itself, on the steps that all its cycles on this face share, and once more with its metal's carbides, nitrides, oxides and phosphides free to grow and one atomic layer of the film within reach. Any carbon of its own can also become graphite, with no barrier, in a third such run, and in no other. In those three its own O, and its N except on a nitride, are crowded as its other fragments are. No other solid has a surface of its own, so the model can miss the growth of an oxide that ends a real window. The cycles ended sooner only where they repeated exactly, or were very slow to integrate. Any others are marked as still changing if their deposit varied by over 5% plus 0.005 atoms a nm² in the last 30, unless they swing. A swing's mean can depend on the time steps. Bare foreign adatoms that are under 1e-20 a site name no solid, unless the face also holds islands of them, or bare carbon chains.", "crowding": "A fragment's binding weakens as in DFT's layers of it, or of one with the same two or more atoms other than H, and steeply beyond the densest, which a small cell can make too sharp for a large ligand. Any other, and NH3, is raised by the layer's spreading pressure times its van der Waals footprint, and if it's volatile by at most its binding. Any attraction in DFT's layers is left out, unless single atoms gather into islands. A gas with a calculated vapour pressure counts as volatile above 1e-4 Pa, a sharp switch that can itself start or stop the growth. Only this cycle's own layers lend their curves, so another cycle on this face may crowd the same fragment differently. A molecule that may lie on top of the layer takes almost no room, so one that evaporates slowly can pile up past a layer. A metal complex's saddle is raised as its reactants are, and any other by the mean of its two sides. There are no hydrogen bonds between unlike species, so NH3 and H2O are hindered too much. In 5678 of our rev-vdW-DF2 calculations of a fragment or a saddle in a layer of another, made after this rule was chosen, the mean rise was 0.52 eV, and 0.80 eV by this rule, whose mean error was 0.50 eV (77% of the rises' mean size). 40% of those layers were of O, CO, Cl or F, and 75% on pure metals. A full layer can jam, since a step's products need their whole size in it, which can give a false lack of growth. Growth can be very sensitive to those sizes: making one residue 7% smaller cut one cycle's a hundredfold, and giving fragments that differ only in H their own sizes, in place of one, moved some onsets by over 200 K, in several functionals alike. The model also assumes that H crowds only H, that bare metal atoms crowd only each other, that a co-reactant's own O, N, halogen, Si, B, Al or Zn species crowd only each other (but for O beside a halide or oxide precursor), and that all the rest crowd each other. In DFT's layers those groups do crowd each other. The assumption stands in for a real layer's defects and for reactions on top of it, so the groups' amounts can add up to more than a real face holds. One further run has a single group. Where a layer was calculated in two cells, and its lone fragment binds more strongly in the wider one than in the narrower, that gain is left out, as is any smaller repulsion."}, "checks_against_measurements": ["This model missed our pass mark against published processes (70% of each outcome right, and temperatures within 50 K, better than guessing their median and 75% in order). So did an earlier version, whose cases guided its changes. It ran at its own doses, on flat faces, and is fitted to no case, but wasn't built blind to any. Growth counted, self-limited or not, at any temperature that the paper tried, unless one foreign solid stayed favoured. The figures are rev-vdW-DF2's. Its new cases are too few for a pass. Of 6 processes that grew the metal, it grew it in 3, but all of those are just old cases with one more dose. In 6 that grew an oxide or a nitride, it grew no metal, but nothing else either. For 7 precursors, its temperatures of decomposition were a mean 219 K from the published ones (42% of the absolute temperature; +162 K with its sign), or 120 K (23%; +40 K) if their carbon can become graphite, against 85 K for guessing their median. Many of the published ones are only upper bounds, and one is disputed. On the old cases, which are no test of the changes, it grew the metal in 19 of the 24 that did (RPBE in 4, and rev-vdW-DF2 in 2 if every adsorbate crowds every other), and wrongly in 3 of the 11 that didn't. It was off by 78 K (16%; +58 K) in 18 lowest reported temperatures of growth, against 47 K for guessing, and by 267 K (50%; +255 K) in 8 of decomposition, or 126 K (24%; +37 K) with graphite, against 86 K. Temperatures outside 50 to 650 °C count as those ends, and without graphite 9 of the 15 precursors didn't decompose below 650 °C. Most of the processes that grew the metal burn the ligands of Ru, Rh or Ir, and none confirms the model's growth from a chloride, or of a silicide or an aluminide.", "Against the tabulated enthalpies of 26 whole reactions of 12 precursors (halides, carbonyls and RuO₄), for each molecule of precursor, the mean absolute error was 1.57 eV (47% of the mean size) in rev-vdW-DF2, 1.59 (47%) in r²SCAN+rVV10, 1.94 (57%) in optB88-vdW and 1.76 (52%) in RPBE. Every one was too far uphill in every method, so the methods' spread doesn't show this error. VASP repeated three of them in all but RPBE, and was a further 0.05 to 0.36 eV uphill (2% to 13% of the error). In rev-vdW-DF2, 93 differences between them of over 0.3 eV (5.1 on average) were 15% off, and 95% had the right sign. So rev-vdW-DF2 missed our pass mark (0.5 eV and 15%). For 3 that burn two precursors' ligands, the mean absolute error was 5.53 eV (8.9% of the mean size) in rev-vdW-DF2, 4.46 (7.1%) in r²SCAN+rVV10, 5.67 (9.1%) in optB88-vdW and 4.88 (7.8%) in RPBE. So rev-vdW-DF2 missed our pass mark (the same).", "Against 15 barriers of small molecules on Ru, Rh, Ir and NiAl, derived from measurements (three are those of functionals that match molecular beams, one of them RPBE), the mean absolute error was 0.41 eV (46% of the mean size) in rev-vdW-DF2, 0.50 (55%) in r²SCAN+rVV10, 0.35 (39%) in optB88-vdW and 0.16 (18%) in RPBE. On average rev-vdW-DF2 put the 7 from the gas 0.56 eV (77%) too low, the 5 splittings on the surface 0.29 eV (31%) too low and the 3 recombinations 0.28 eV (22%) too high. In rev-vdW-DF2, 29 differences between them of over 0.2 eV (0.87 on average) were 58% off, and 86% had the right sign. So rev-vdW-DF2 missed our pass mark (0.2 eV and 25%, with differences under 50% off and 85% right in sign). RPBE met it. Trends between faces are barely tested. No measured case had a halogen, a precursor or a large ligand, or was on Mo or a silicide.", "Against 9 binding energies of H, O and small molecules on Ru, Rh and Ir, derived from measurements, the mean absolute error was 0.33 eV (29% of the mean size) in rev-vdW-DF2, 0.49 (43%) in r²SCAN+rVV10, 0.33 (29%) in optB88-vdW and 0.29 (25%) in RPBE. In rev-vdW-DF2, all of them were too strong. RPBE's error is mostly that of NH₃ and two alkanes, which it binds too weakly or not at all. In rev-vdW-DF2, 7 differences between them of over 0.2 eV (0.61 on average) were 25% off, and 100% had the right sign. So rev-vdW-DF2 missed our pass mark (0.2 eV and 25%, with differences under 50% off and 85% right in sign). Trends between faces are barely tested. No measured case had a halogen, a precursor or a large ligand, or was on Mo or a compound."], "this_network": {"fragments": 85, "steps": {"with a saddle": 110, "with no saddle on their lowest proposed path": 3, "with an estimated top": 1}, "layers": 12}, "how_steps_are_given": "Each functional's list is the reaction energy and the barrier (electronic, in eV), and log10 of the rate constant per second at 200, 300 and 400 °C. All are for the bare face, and count from reactants that lie apart, so crowding changes them. A rate is the constant times each reactant's coverage, and a landing's is for one site at its dose's pressure. The bonds and the prefactor are rev-vdW-DF2's, and the prefactor goes with the electronic barrier at 300 °C. The lists of fastest steps rank only scissions, chosen transfers and desorption, and not additions or most other reverse steps, which may be faster.", "cycle": {"simulation": "rev-vdW-DF2's at 375 °C", "outcome": "unlimited growth, with solid C favoured", "its last cycle's balance for each Ir atom, to two figures, without traces but with side reactions, which an endless supply of gas can make huge": "Ir(EtCp)(chd)(g) + 0.085 CH3OH(g) → Ir(s) + cyclo[C(CHCH3)CHCHCHCH](g) + C6H6(g) + 0.047 CO(g) + 1.6 H2(g)", "doubt": "For its gases to leave at 375 °C, the model's crowding has to weaken their binding: cyclo[C(CHCH3)CHCHCHCH]'s by at least 1.3 eV. On a real face they may stay, or react in another way.", "route": "One closed route along that cycle's net flows, for one unit of Ir. Others run beside it, so its net reaction needn't be the balance. On balance this route takes up no CH3OH.", "net": {"reaction": "Ir(EtCp)(chd)(g) → Ir(s) + cyclo[C(CHCH3)CHCHCHCH](g) + C6H6(g) + 3/2 H2(g)", "electronic energy, and free energy at 200, 300 and 400 °C with each gas at 1 bar, in eV": {"rev-vdW-DF2": [0.45, -1.71, -2.08, -2.46], "r²SCAN+rVV10": [0.72, -1.44, -1.81, -2.19], "optB88-vdW": [0.3, -1.86, -2.23, -2.6], "RPBE": [0.16, -2.0, -2.37, -2.74]}, "agreement": "The functionals agree on the sign at 300 °C, where they differ by up to 0.56 eV, or 26% of its mean size.", "by_other_methods": {"about": "Enthalpy at 298 K, partly from measurement. The gases and the solid's free atoms are in each method, in Gaussians, with rev-vdW-DF2's vibrations. The atoms condense by their elements' measured enthalpies of sublimation (CRC Handbook, 2000), and a compound forms from its elements in rev-vdW-DF2. It has no spin–orbit coupling, whose lowering of a heavy atom would put deposition further downhill. No rate or simulation uses it. Against the tabulated enthalpies of 12 reductions of gaseous halides and oxides by H₂, the mean absolute error was 0.46 eV (20% of the mean size) in ωB97M-V, 0.55 (23%) in ωB97M(2) and 0.35 (15%) in CCSD(T). So ωB97M-V missed our pass mark (0.5 eV and 15%). On the 26 reactions by which the slabs' methods were checked, the mean absolute error was 0.72 eV (21% of the mean size) in ωB97M-V, 0.85 (25%) in ωB97M(2) and 0.32 (9.4%) in CCSD(T). On the 3 that burn ligands, the mean absolute error was 1.68 eV (2.7% of the mean size) in ωB97M-V, 1.68 (2.7%) in ωB97M(2) and 0.32 (2.1%) in CCSD(T) (on the 1 that gave a value). No scored case had Rh or Ir.", "enthalpy_at_25_°C_eV": {"CCSD(T)": 0.95, "ωB97M-V": 0.76, "ωB97M(2)": 1.6}}}, "doses": [{"dose": "Ir(EtCp)(chd)", "sum": "Ir(EtCp)(chd)(g) → Ir(s) + cyclo[C(CHCH3)CHCHCHCH](g) + C6H6(g) + 3/2 H2(g)", "steps": [{"step": "Ir(EtCp)(chd)(g) → Ir(EtCp)(chd)*", "rev-vdW-DF2": [-4.97, 0.0, 3.6, 3.6, 3.5], "r²SCAN+rVV10": [-5.69, 0.0, 3.6, 3.6, 3.5], "optB88-vdW": [-4.84, 0.0, 3.6, 3.6, 3.5], "RPBE": [-1.91, 0.0, 3.6, 3.6, 3.5]}, {"step": "Ir(EtCp)(chd)* → Ir(cyclo[C(CHCH3)CHCHCHCH])(chd)* + H*", "rev-vdW-DF2": [-1.33, 0.31, 9.4, 9.9, 10.2], "r²SCAN+rVV10": [-1.54, 0.26, 9.9, 10.3, 10.6], "optB88-vdW": [-1.3, 0.37, 8.7, 9.3, 9.8], "RPBE": [-1.12, 0.4, 8.4, 9.1, 9.5], "bonds_at_the_saddle": "C–H 1.16 Å", "log10_prefactor": 12.6}, {"step": "Ir(cyclo[C(CHCH3)CHCHCHCH])(chd)* → Ir(chd)* + cyclo[C(CHCH3)CHCHCHCH]*", "note": "Its lowest proposed path only rose, with no saddle, so the barrier is a lower bound for that path.", "rev-vdW-DF2": [-0.59, 0.33, 10.5, 11.0, 11.3], "r²SCAN+rVV10": [-0.62, 0.41, 9.6, 10.2, 10.7], "optB88-vdW": [-0.57, 0.37, 10.1, 10.6, 11.0], "RPBE": [-0.69, 0.31, 10.7, 11.1, 11.4], "log10_prefactor": 13.9}, {"step": "Ir(chd)* → Ir(cyclo[CH2CHCHCHCHCH])* + H*", "rev-vdW-DF2": [-0.58, 0.36, 10.0, 10.5, 10.9], "r²SCAN+rVV10": [-0.7, 0.31, 10.6, 11.0, 11.3], "optB88-vdW": [-0.5, 0.45, 9.0, 9.7, 10.2], "RPBE": [-0.48, 0.44, 9.2, 9.8, 10.3], "bonds_at_the_saddle": "C–H 1.39 Å", "log10_prefactor": 13.7}, {"step": "Ir(cyclo[CH2CHCHCHCHCH])* → Ir* + cyclo[CH2CHCHCHCHCH]*", "rev-vdW-DF2": [-0.04, 0.89, 3.9, 5.4, 6.6], "r²SCAN+rVV10": [-0.05, 0.91, 3.7, 5.3, 6.5], "optB88-vdW": [-0.02, 0.94, 3.4, 5.1, 6.3], "RPBE": [0.01, 1.07, 2.0, 3.9, 5.3], "bonds_at_the_saddle": "Ir–C 2.53 Å", "log10_prefactor": 13.3}, {"step": "cyclo[C(CHCH3)CHCHCHCH]* → cyclo[C(CHCH3)CHCHCHCH](g)", "rev-vdW-DF2": [3.97, 3.97, -22.5, -15.2, -10.1], "r²SCAN+rVV10": [4.53, 4.53, -28.4, -20.1, -14.3], "optB88-vdW": [3.8, 3.8, -20.6, -13.6, -8.8], "RPBE": [2.12, 2.12, -2.8, 1.1, 3.8], "log10_prefactor": 19.7}, {"step": "cyclo[CH2CHCHCHCHCH]* → C6H6* + H*", "rev-vdW-DF2": [-0.47, 0.67, 8.0, 9.0, 9.8], "r²SCAN+rVV10": [-0.59, 0.69, 7.8, 8.9, 9.7], "optB88-vdW": [-0.4, 0.69, 7.9, 8.9, 9.7], "RPBE": [-0.36, 0.7, 7.7, 8.8, 9.6], "bonds_at_the_saddle": "C–H 1.59 Å", "log10_prefactor": 15.0}, {"step": "C6H6* → C6H6(g)", "rev-vdW-DF2": [2.67, 2.67, -10.5, -5.6, -2.2], "r²SCAN+rVV10": [3.14, 3.14, -15.4, -9.7, -5.7], "optB88-vdW": [2.47, 2.47, -8.3, -3.8, -0.7], "RPBE": [1.11, 1.11, 6.1, 8.1, 9.5], "log10_prefactor": 17.9}, {"step": "2 H* → H2*, with no saddle by assumption", "times": "3/2", "note": "Many starts of H2* fell apart as they relaxed on the learned potential PET-MAD, so the simulation lets it split and rejoin with no saddle, beside any path that has one. DFT didn't test that.", "reaction_energy_eV": {"rev-vdW-DF2": 1.48, "r²SCAN+rVV10": 1.76, "optB88-vdW": 1.35, "RPBE": 1.31}}, {"step": "H2* → H2(g)", "times": "3/2", "rev-vdW-DF2": [0.06, 0.06, 11.6, 11.6, 11.5], "r²SCAN+rVV10": [0.07, 0.07, 11.5, 11.5, 11.4], "optB88-vdW": [0.07, 0.07, 11.4, 11.4, 11.4], "RPBE": [-0.02, 0.0, 12.4, 12.2, 12.1], "log10_prefactor": 12.1}, {"step": "Ir* → Ir(s)", "reaction_energy_eV": {"rev-vdW-DF2": -0.52, "r²SCAN+rVV10": -0.51, "optB88-vdW": -0.49, "RPBE": -0.47}}]}]}, "competing_reactions": {"fastest_steps_of_each_reactant_and_ligand": {"Ir(EtCp)(chd)*": [{"step": "Ir(EtCp)(chd)* → Ir(chd)* + (EtCp)*", "rev-vdW-DF2": [-1.4, 0.11, 11.9, 12.1, 12.3], "r²SCAN+rVV10": [-1.47, 0.11, 11.9, 12.1, 12.3], "optB88-vdW": [-1.41, 0.11, 12.0, 12.1, 12.3], "RPBE": [-1.57, 0.08, 12.2, 12.3, 12.4], "bonds_at_the_saddle": "Ir–C 2.69 Å", "log10_prefactor": 13.1}, {"step": "Ir(EtCp)(chd)* → Ir(cyclo[CH2CHCHCHCHCH])(EtCp)* + H*", "note": "Its top is the highest of several saddles.", "rev-vdW-DF2": [-1.3, 0.13, 11.3, 11.5, 11.7], "r²SCAN+rVV10": [-1.5, 0.15, 11.1, 11.4, 11.6], "optB88-vdW": [-1.22, 0.11, 11.5, 11.8, 11.9], "RPBE": [-1.23, 0.12, 11.5, 11.7, 11.8], "bonds_at_the_saddle": "C–H 1.14 Å", "log10_prefactor": 12.7}, {"step": "Ir(EtCp)(chd)* → Ir(cyclo[C(CHCH3)CHCHCHCH])(chd)* + H*", "values": "as above"}, {"step": "Ir(EtCp)(chd)* → Ir(EtCp)(chd)(g)", "rev-vdW-DF2": [4.97, 4.97, -33.9, -24.6, -18.1], "r²SCAN+rVV10": [5.69, 5.69, -41.5, -30.9, -23.4], "optB88-vdW": [4.84, 4.84, -32.5, -23.4, -17.1], "RPBE": [1.91, 1.91, -1.3, 2.3, 4.8], "log10_prefactor": 19.1}], "CH3OH*": [{"step": "CH3OH* → CH2OH* + H*", "rev-vdW-DF2": [-0.79, 0.46, 8.7, 9.3, 9.8], "r²SCAN+rVV10": [-0.92, 0.39, 9.4, 9.9, 10.3], "optB88-vdW": [-0.69, 0.56, 7.7, 8.5, 9.1], "RPBE": [-0.65, 0.56, 7.6, 8.4, 9.0], "bonds_at_the_saddle": "C–H 1.39 Å", "log10_prefactor": 13.4}, {"step": "CH3OH* → CH3O* + H*", "rev-vdW-DF2": [-0.77, 0.55, 8.5, 9.2, 9.7], "r²SCAN+rVV10": [-0.87, 0.63, 7.7, 8.6, 9.2], "optB88-vdW": [-0.75, 0.57, 8.3, 9.1, 9.6], "RPBE": [-0.69, 0.58, 8.2, 9.0, 9.5], "bonds_at_the_saddle": "O–H 1.39 Å", "log10_prefactor": 14.1}, {"step": "CH3OH* → CH3OH(g)", "rev-vdW-DF2": [0.92, 0.92, 7.0, 8.6, 9.6], "r²SCAN+rVV10": [1.11, 1.11, 5.0, 6.8, 8.1], "optB88-vdW": [0.93, 0.93, 6.9, 8.4, 9.5], "RPBE": [0.27, 0.27, 13.0, 13.1, 13.1], "log10_prefactor": 16.6}], "(EtCp)*": [{"step": "(EtCp)* → cyclo[C(CHCH3)CHCHCHCH]* + H*", "rev-vdW-DF2": [-0.53, 0.4, 9.7, 10.3, 10.7], "r²SCAN+rVV10": [-0.69, 0.42, 9.6, 10.1, 10.5], "optB88-vdW": [-0.46, 0.37, 10.1, 10.6, 10.9], "RPBE": [-0.24, 0.46, 9.1, 9.8, 10.2], "bonds_at_the_saddle": "C–H 1.72 Å", "log10_prefactor": 13.8}], "chd*": [{"step": "chd* → cyclo[CH2CHCHCHCHCH]* + H*", "rev-vdW-DF2": [-0.51, 0.52, 8.4, 9.2, 9.7], "r²SCAN+rVV10": [-0.62, 0.47, 8.9, 9.6, 10.1], "optB88-vdW": [-0.42, 0.62, 7.4, 8.3, 9.0], "RPBE": [-0.27, 0.72, 6.3, 7.4, 8.2], "bonds_at_the_saddle": "C–H 1.39 Å", "log10_prefactor": 13.8}, {"step": "chd* → chd(g)", "rev-vdW-DF2": [3.42, 3.42, -17.6, -11.4, -7.0], "r²SCAN+rVV10": [3.89, 3.89, -22.6, -15.5, -10.5], "optB88-vdW": [3.31, 3.31, -16.4, -10.4, -6.2], "RPBE": [2.04, 2.04, -2.9, 0.7, 3.3], "log10_prefactor": 18.7}]}, "the_precursor_alone": {"about": "One dose and purge of the precursor on the clean face at 400 °C, in rev-vdW-DF2's simulation.", "gases_given_off_less_taken_up_per_nm2": {"H2(g)": 14, "Ir(EtCp)(chd)(g)": -4.4, "C6H6(g)": 3.4, "cyclo[C(CHCH3)CHCHCHCH](g)": 2.5}, "left_on_each_nm2": {"CCHCHC(C)CC*": 1.9, "CCHCHCC*": 0.98, "CHCHC*": 0.3}, "doubt": "For its gases to leave at 400 °C, the model's crowding has to weaken their binding: cyclo[C(CHCH3)CHCHCHCH]'s by at least 1.2 eV. On a real face they may stay, or react in another way.", "one_of_its_routes": "Ir(EtCp)(chd)(g) → Ir(s) + cyclo[C(CHCH3)CHCHCHCH](g) + C6H6(g) + 3/2 H2(g)", "steps": [{"step": "Ir(EtCp)(chd)(g) → Ir(EtCp)(chd)*", "values": "as above"}, {"step": "Ir(EtCp)(chd)* → Ir(chd)* + (EtCp)*", "values": "as above"}, {"step": "Ir(chd)* → Ir(cyclo[CH2CHCHCHCHCH])* + H*", "values": "as above"}, {"step": "(EtCp)* → cyclo[C(CHCH3)CHCHCHCH]* + H*", "values": "as above"}, {"step": "Ir(cyclo[CH2CHCHCHCHCH])* → Ir* + cyclo[CH2CHCHCHCHCH]*", "values": "as above"}, {"step": "cyclo[C(CHCH3)CHCHCHCH]* → cyclo[C(CHCH3)CHCHCHCH](g)", "values": "as above"}, {"step": "cyclo[CH2CHCHCHCHCH]* → C6H6* + H*", "values": "as above"}, {"step": "C6H6* → C6H6(g)", "values": "as above"}, {"step": "2 H* → H2*, with no saddle by assumption", "times": "3/2", "values": "as above"}, {"step": "H2* → H2(g)", "times": "3/2", "values": "as above"}, {"step": "Ir* → Ir(s)", "values": "as above"}]}, "by_thermodynamics": {"about": "Each reactant's most favourable overall reaction by itself or with the film, whatever its rate, among the calculated solids and this network's gases, by rev-vdW-DF2's free energy at 300 °C.", "Ir(EtCp)(chd)": {"reaction": "Ir(EtCp)(chd)(g) → Ir(s) + 35/4 C(s) + 17/4 CH4(g)", "electronic energy, and free energy at 200, 300 and 400 °C with each gas at 1 bar, in eV": {"rev-vdW-DF2": [-5.58, -7.75, -8.15, -8.54], "r²SCAN+rVV10": [-5.75, -7.93, -8.33, -8.71], "optB88-vdW": [-5.77, -7.94, -8.34, -8.73], "RPBE": [-4.66, -6.84, -7.24, -7.62]}, "agreement": "The functionals agree on the sign at 300 °C, where they differ by up to 1.10 eV, or 14% of its mean size."}, "CH3OH": {"reaction": "CH3OH(g) → 1/4 CO2(g) + 3/4 CH4(g) + 1/2 H2O(g)", "electronic energy, and free energy at 200, 300 and 400 °C with each gas at 1 bar, in eV": {"rev-vdW-DF2": [-0.68, -0.99, -1.04, -1.09], "r²SCAN+rVV10": [-0.7, -1.01, -1.06, -1.11], "optB88-vdW": [-0.68, -0.99, -1.04, -1.1], "RPBE": [-0.78, -1.09, -1.15, -1.2]}, "agreement": "The functionals agree on the sign at 300 °C, where they differ by up to 0.11 eV, or 10% of its mean size."}}, "decomposition_in_the_gas": {"method": "Single points in Gaussian bases in our DFT code, on PBE0-D3(BJ) structures, for the single steps that a search with the learned potential OrbMol-v2 found likeliest. Saddles have transition-state theory's rates, and bonds that break without one a ceiling, from rejoining at every collision. The rates are for 10 Pa of the vapour in 100 Pa of N2, and are forward ones alone, so less is lost where the products rejoin. Surfaces, chains and routes of several steps aren't counted, and can be far faster. Against 5 measured rates of silanes' and aluminium alkyls' eliminations at high pressure, the rates were off by a mean factor of 18.1 in ωB97M-V, 19.8 in PBE0-D3(BJ) and 86.0 in r²SCAN-D4. As free-energy barriers, in ωB97M-V, 8 differences between them of over 0.2 eV (0.68 on average) were 29% off, and 100% had the right sign. So ωB97M-V missed our pass mark (tenfold, with differences under 50% off and 85% right in sign). No transition metal's rate was checked, nor the slowing at low pressure. These rates aren't in the simulation.", "Ir(EtCp)(chd)": {"fastest_at_400_°C": "Ir(EtCp)(chd) → Ir(cyclo[C(CH2)CHCHCHCH])(chd) + CH3", "doubts": ["A cyclic diene can pass its hydrogens to the metal and on to another ligand, or lose them as H2, in several steps, which the total lacks."], "log10 of a ceiling on the calculated channels' forward rate per second at 200, 300 and 400 °C": {"ωB97M-V": [-18.8, -12.1, -7.4], "PBE0-D3(BJ)": [-17.1, -10.7, -6.2], "r²SCAN-D4": [-13.6, -7.8, -3.8], "ωB97M(2)": [-19.1, -12.3, -7.6], "CCSD(T)": [-18.1, -11.6, -7.0]}}, "CH3OH": {"fastest_at_400_°C": "CH3OH → CH3 + OH", "log10 of a ceiling on the calculated channels' forward rate per second at 200, 300 and 400 °C": {"ωB97M-V": [-27.2, -20.1, -15.0], "PBE0-D3(BJ)": [-26.3, -19.3, -14.4], "r²SCAN-D4": [-24.5, -17.9, -13.2], "ωB97M(2)": [-27.5, -20.3, -15.2], "CCSD(T)": [-26.8, -19.7, -14.8]}}}}, "simulated_growth": {"about": "Simulated every 25 °C. Growth is the metal's atoms a nm² in the last cycle, and counts from 0.15. It's unlimited, as in chemical vapour deposition, if it's over 30 or if a dose of the precursor by itself still deposits over a quarter as much after 200 to 1,900 s of it, on the shared steps, which lack any traps or routes that this cycle's add. That deposit may then still be changing, by tenfold or more. What one reactant deposits otherwise is named at about that share, and etching is a net loss of the metal. Such rates assume an endless supply of gas. Self-limited growth needn't be saturated, since the cycle may clear the residues that stop a reactant by itself. A window is where growth is self-limited, the metal's share of the deposit is within 9 at.% of the film's, the precursor doesn't go on depositing with its residues, and no foreign solid is named. One is named only if it's favoured at the end of every dose (in unlimited growth, of the precursor's), among the elements and the incomplete set of compounds, nearly all binary, that were calculated. The face also has to hold over one atom a nm² of each of its foreign elements, even if only in whole ligands, so a solid may be favoured within a window too. Of several, the one that gains most for each of its atoms is named, though another may be more stable. Where the cycles swing, and no solid passes that test in all of them, one that passes it in over half of them is named. Wherever growth passed those tests as self-limited, up to five cycles were also run with the precursor's dose 100 times as long, and likewise with that of any co-reactant with Al or Zn. The precursor's part of a deposit is its metal, and that co-reactant's is all the rest. Unless that part was then under 4.5 atoms a nm², or under 7.5 times the usual growth, whole runs followed with the dose 10 and 100 times as long, and one that swings gives its mean. A rise from one length to the next is steep if each usual dose's length adds over 0.15 atoms a nm², and over a quarter of the usual growth. Growth doesn't count as self-limited where that part passes 45 atoms a nm² (80 for the precursor on a metal, with a co-reactant of Si or B, or with one of Al or Zn where the precursor alone deposits under 0.15) with or after a steep rise, even if it then levels off. Where the hundredfold dose gave under 45, but over 13.5 and over 22.5 times the usual growth, a dose 1,000 times as long was run too, which counts only if its own rise is steep. All those runs start from the clean face, which a longer dose can poison sooner, so a rise can be missed. The amounts are given up to 400 °C, and not for the further runs. All four functionals put every checked deposition from a halide, a carbonyl or RuO4 too far uphill, by about half of its enthalpy's mean size, so a lack of growth, or etching, may be false even where they agree.", "doubt": "At 575 °C in r²SCAN+rVV10 the deposit rises in step with the precursor's dose, though the precursor alone deposits almost nothing. That run has only the shared steps, and may crowd the precursor's own O, N or Si differently, so either result may be false. In the model all sites are alike, and each fragment and top has the best place that was found, so on this face every site can act as the step's edge, and the terraces have no paths of their own. As the precursor lands, a ligand already lets go of much of its hold on the metal, so its binding includes that, and its first barriers aren't those of the whole molecule. Whether a search finds such a form is partly chance, and can make similar precursors' binding differ by over 2 eV. The precursor's carbon has no sink in the model's main runs, so any that stays shuts the face, and limits the growth by assumption. A lack of deposition by the precursor alone, or a window's upper end, is therefore no sign that it's stable. In the other limit, if its carbon can also become graphite with no barrier, which may be too easy, the precursor alone first goes on depositing at 50 °C in rev-vdW-DF2. Only bare C atoms and chains become graphite, so any other fragments can jam the face, and delay that by over 100 K. Growth counts as self-limited at 575 and 625 to 650 °C in rev-vdW-DF2; 500 and 600 to 650 °C in r²SCAN+rVV10; 450 °C in optB88-vdW; 575 to 650 °C in RPBE, though it's unlimited at a lower temperature. Only thresholds tell the two apart, so it may still rise in step with the dose. ", "rev-vdW-DF2": {"outcomes": {"50 to 350 °C": "no growth of Ir, with solid C favoured", "375 to 500 °C": "unlimited growth, with solid C favoured", "525 to 550 °C": "no growth of Ir, with solid C favoured", "575 °C": "self-limited growth, with solid C favoured", "625 to 650 °C": "self-limited growth, with solid C favoured"}, "°C": [100, 150, 200, 250, 300, 350, 400], "Ir in a cycle": [0, 0, 0, 0, 0, 0, 0.17], "Ir from the precursor alone, with no sink for its carbon": [0, 0, 0, 0.0081, 0.013, 0.024, 0.093], "Ir from the precursor alone, if its residues can form solids, and its carbon graphite, with no barrier": [0, 0, 0, 0.0081, 0.027, 0.17], "still_changing_in_the_last_cycle": "50 to 75, 375 to 400, 500 to 550 and 600 °C", "earlier_cycles_that_did_grow_where_the_last_doesn't,_if_ten_or_more": {"50 °C": 95, "75 °C": 60, "100 °C": 18}, "where_the_layer_swings_from_cycle_to_cycle_so_that_the_last_ones'_mean_is_given": "575 and 625 to 650 °C", "C left in broken ligands by its first dose": [15, 19, 19, 19, 19, 19, 19], "at_350_°C_where_the_cycles_give_no_growth": {"left_on_each_nm2": {"CCHCHC(C)CC*": 2.4, "CCHCHCC*": 0.49, "CHCHC*": 0.11}, "most_limiting_step": "C* + O* → CO*, in the dose and purge of CH3OH. Its barrier on the bare face is 1.30 eV. Made ten times faster both ways, it raises the growth a few cycles later from 7.4e-06 to 0.41, the most of 29 tried that pile up no residue. Over the last 20 of 200 more cycles the mean growth is 0.053 with that haste, and 0.0031 without."}}, "r²SCAN+rVV10": {"outcomes": {"50 to 450 °C": "no growth of Ir, with solid C favoured", "475 °C": "unlimited growth, with solid C favoured", "500 °C": "self-limited growth, with solid C favoured", "525 °C": "growth, with solid C favoured; the deposit rises steeply with a longer dose of Ir(EtCp)(chd), to several layers", "550 °C": "no growth of Ir, with solid C favoured", "575 °C": "growth, with solid C favoured; the deposit rises steeply with a longer dose of Ir(EtCp)(chd), to several layers", "600 to 650 °C": "self-limited growth, with solid C favoured"}, "°C": [100, 150, 200, 250, 300, 350, 400], "Ir in a cycle": [0, 0, 0, 0, 0, 0, 0], "Ir from the precursor alone, with no sink for its carbon": [0, 0, 0, 0, 0, 0, 0.018], "Ir from the precursor alone, if its residues can form solids, and its carbon graphite, with no barrier": [0, 0, 0, 0, 0, 0.014, 0.093], "still_changing_in_the_last_cycle": "550 °C", "where_the_layer_swings_from_cycle_to_cycle_so_that_the_last_ones'_mean_is_given": "575 to 600 °C", "C left in broken ligands by its first dose": [19, 19, 19, 19, 19, 19, 19], "at_400_°C_where_the_cycles_give_no_growth": {"left_on_each_nm2": {"CCHCHC(C)CC*": 2.2, "CCHCHCC*": 0.67, "O*": 0.085, "CHCHC*": 0.051}, "most_limiting_step": "None was confirmed. Making CH2OH* → CHOH* + H* ten times faster both ways raises the growth a few cycles later from 7.7e-06 to 0.085, the most of 33 tried that pile up no residue, but that gain fades. Over the last 20 of 200 more cycles the mean growth is 0.0092 with that haste, and 0.0063 without. No other step was followed so long."}}, "optB88-vdW": {"outcomes": {"50 to 125 °C": "unlimited growth, with solid C favoured", "150 to 325 °C": "no growth of Ir, with solid C favoured", "350 to 425 °C": "unlimited growth, with solid C favoured", "450 °C": "self-limited growth, with solid C favoured", "475 to 650 °C": "unlimited growth, with solid C favoured"}, "°C": [100, 150, 200, 250, 300, 350, 400], "Ir in a cycle": [10, 0.1, 0.096, 0.048, 0.04, 0.17], "Ir from the precursor alone, with no sink for its carbon": [25, 0.039, 0.028, 0.036, 0.054, 0.18], "Ir from the precursor alone, if its residues can form solids, and its carbon graphite, with no barrier": [26, 0.021, 0.028, 0.036, 0.05, 0.17], "still_changing_in_the_last_cycle": "75 to 350 and 425 to 450 °C", "earlier_cycles_that_did_grow_where_the_last_doesn't,_if_ten_or_more": {"150 °C": 80, "175 °C": 45, "200 °C": 67, "225 °C": 42, "250 °C": 41, "275 °C": 38, "300 °C": 38, "325 °C": 39}, "C left in broken ligands by its first dose": [14, 14, 14, 19, 19, 19, 19]}, "RPBE": {"°C": [100, 150, 200, 250, 300, 350, 400], "Ir in a cycle": [12, 28, 17, 8.6, 0.51], "Ir from the precursor alone, with no sink for its carbon": [2.4, 12, 9.9, 5.5, 2.5, 0.55], "Ir from the precursor alone, if its residues can form solids, and its carbon graphite, with no barrier": [2.4, 12, 9.9, 5.6, 4.8, 35], "still_changing_in_the_last_cycle": "75, 250 to 400 and 550 to 650 °C", "earlier_cycles_that_did_grow_where_the_last_doesn't,_if_ten_or_more": {"75 °C": 22, "100 °C": 16}, "C left in broken ligands by its first dose": [11, 12, 13, 13, 13, 13, 13], "at_100_°C_where_the_cycles_give_no_growth": {"most_limiting_step": "Ir(cyclo[C(CHCH3)CHCHCHCH])* → Ir* + cyclo[C(CHCH3)CHCHCHCH]*, in the dose and purge of CH3OH. Its barrier on the bare face is 1.21 eV. Made ten times faster both ways, it raises the growth a few cycles later from 0.046 to 0.89, the most of 14 tried that pile up no residue. Over the last 20 of 200 more cycles the mean growth is 1 with that haste, and 0.053 without. It makes a bare adatom, which real growth may not need."}}, "rev-vdW-DF2, if every adsorbate crowds every other": {"50 to 100 °C": "unlimited growth, with solid C favoured", "125 °C": "self-limited growth, with solid C favoured", "150 to 325 °C": "no growth of Ir, with solid C favoured", "350 to 450 °C": "unlimited growth, with solid C favoured", "475 to 625 °C": "no growth of Ir, with solid C favoured", "650 °C": "self-limited growth, with solid C favoured"}}, "one_simulated_cycle": {"about": "Cycle 100 of rev-vdW-DF2's simulation at 375 °C, on each nm². Only the largest amounts are given.", "doses": [{"dose": "Ir(EtCp)(chd)", "gases_given_off_less_taken_up": {"H2(g)": 0.3, "Ir(EtCp)(chd)(g)": -0.2, "C6H6(g)": 0.2, "cyclo[C(CHCH3)CHCHCHCH](g)": 0.2}, "left_after_its_purge": {"CCHCHC(C)CC*": 2.1, "CCHCHCC*": 0.86, "CHCHC*": 0.079}}, {"dose": "CH3OH", "gases_given_off_less_taken_up": {"H2(g)": 0.027, "CH3OH(g)": -0.017, "HCHO(g)": 0.0077, "CO(g)": 0.0073}, "left_after_its_purge": {"CCHCHC(C)CC*": 2.1, "CCHCHCC*": 0.86, "CHCHC*": 0.077}}]}, "simulated_window_up_to_400_°C": {"rev-vdW-DF2": "none", "r²SCAN+rVV10": "none", "optB88-vdW": "none", "RPBE": "none", "agreement": "No functional has one.", "rev-vdW-DF2, if every adsorbate crowds every other": "none"}}